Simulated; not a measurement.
{"subject": "A step of wet etching: the Si–N bond of Si(OH)₃–NHBH₂, attacked in water by OH⁻, with 3 further water molecules", "context": "The cluster is a free molecule that stands for one site of SiBN, with no lattice to hold it. The etchant is met in TMAH, KOH and ammonia baths. Clusters and etchants are crossed systematically, so this needn't be a workable etch, and one step's rate isn't a film's etch rate.", "cluster_smiles": "B[NH:2][Si:1](O)(O)O", "etchant_smiles": "[OH-:3]", "numbered_atoms": "1 is the centre, 2 leaves it, and 3 or an atom like it attacks. Protons on N, O, S and halogens are free to move, so the names are of the starting forms.", "total_charge": -1, "method": {"search": "A learned potential (OrbMol-v2), with a correction for the solvent that we fitted to DFT, searched at random for the complexes, intermediates and saddles, with protons passing directly or by way of the other molecules. It kept only paths on which the named etchant breaks the named bond, though a water may bind the centre too, and which leave the cluster's other bonds whole. So an attack by another of the molecules, on another bond or on a capping group may be faster. Most of that search ran on a quicker network that we taught to copy the potential, which then refined the lowest. All structures are closed shells, so no path by way of radicals, or of the solid's own electrons and holes, was searched.", "structures_and_vibrations": "B3LYP-D4 in PySCF, in a C-PCM continuum of water with SMD's radii (but at least 2 Å for metals), then converged the lowest candidates, followed each saddle downhill to both its ends by relaxations in short steps, and gave the vibrations, by differences of its forces. Its basis is def2-SVP on H to F, and def2-TZVP on heavier atoms without the main groups' f functions, with diffuse functions on N, chalcogens and halogens. Every structure, vibration and energy here is from DFT or beyond. ", "energies": "Final energies are single points by PySCF, in the def2-TZVPD basis with density fitting, in SMD's continuum of water at 25 °C, with SMD18's radii for Br and I and at least 2 Å for each metal. Elements past Kr have def2's scalar-relativistic core potentials, and there is no other relativity, no spin–orbit coupling and no counterpoise correction. The second continuum is C-PCM, with 1.2 times the van der Waals radii (1.32 Å for H, and at least 2.4 Å for metals) and no surface tensions. The values in a vacuum are on the same structures. There most ions with two or more negative charges don't bind their last electrons, which only the basis holds in. CCSD(T) is a composite estimate of its basis limit in a vacuum, with ωB97M-V's solvation energy added: Hartree–Fock in quadruple zeta, MP2's correlation extrapolated from triple and quadruple zeta (both by PySCF), and Psi4's DLPNO-CCSD(T) less its local MP2 in triple zeta, with its normal cut-offs, but for a tight one on pairs and looser ones on triples. The bases are jun-cc-pV(n+d)Z for H, B to F and Al to Cl, cc-pwCVnZ for the d block, and aug-cc-pwCVnZ less its highest diffuse shell for the heavier p block, with core potentials from Cu on. The d block's outer cores and the heavier p block's d shells are correlated, and other cores are frozen. On 14 small reactions of ours, the local approximation was 0.014 eV (0.6% of their mean size) from canonical CCSD(T) on average, and at most 0.04 eV (3%), and bound every complex a little too weakly.", "charges_and_bond_orders": "Charges, Wiberg's bond orders (both in intrinsic atomic orbitals) and frontier levels are ωB97M-V's in SMD. Atoms are numbered by their lines in that point's own structure, and angles are in degrees.", "free_energies": "A free energy adds to each method's energy the zero-point and thermal terms of a rigid rotor and harmonic oscillator, with Grimme's free-rotor entropy for soft modes, at 1 mol/L. Each state is the lowest arrangement that was found for it, with no symmetry number or entropy of conformers, so values are for one bond. Changes of conformer and of hydrogen bonds, the moves of protons away from an intermediate's centre or within the reactants' and products' complexes, and a metal's uptake of water are all taken to be fast.", "barriers_and_rates": "The barrier is the largest rise in free energy along the path, from the separate reactants, their complex, or any intermediate that is reached before that rise's top. B3LYP-D4, with estimated thermal terms, judges which minima off the path are so reached. But where such a minimum seemed deep enough to raise the barrier, and its way in lay within about 30 kJ/mol of that top, ωB97M-V at 25 °C settles it for all methods. Every method's barrier is along the path that is lowest by ωB97M-V, which needn't be its own lowest. Rates are Eyring's, with no tunnelling or recrossing. The continuum is that of pure water at 25 °C at every temperature, which is a rough stand-in for a hot or concentrated bath, and its own entropy is counted in the energy. Bringing molecules together costs a gas's entropy here, so a barrier from the separate reactants probably grows too fast with temperature, by roughly 15 kJ/mol in 100 K, and these rates give no reliable activation energy."}, "known_errors": "These calculations missed their check against measurements, in every method. On 31 measured rates of molecules in water, ωB97M-V's barriers are 13 kJ/mol (17%) off on average, which is over a hundredfold in rate. It orders 49 of 53 clearly different pairs of molecules' rates rightly, but its differences are about as far off as the measured ones are large. Against 19 etch rates of Si, Ge and their compounds, each taken as one site's barrier, it's 27 kJ/mol (30%) off, and orders only 16 of 21 clear pairs rightly, so it doesn't predict selectivities. Its 22 activation energies are 30 kJ/mol (51%) too low on average. No molecule tested an oxidation, fluoride's attack on Si, or any bond of Si or Ge but Si–O, and nothing tested HfO₂, ZrO₂, a low-k film or any III–V compound but AlN. For Si–N bonds, ωB97M-V's barriers are 38 kJ/mol (40%) too low on average against six etch rates of silicon nitride, and they wrongly make it faster than silica in dilute HF. Water's own path also runs in such a bath, so a barrier above water's doesn't mean that this etchant slows the step. In our own tests, three new searches in place of the one, with an earlier and less thorough way of following them up, moved 102 barriers by 4 kJ/mol (6%) on average, 13 of them by over 10, and by at most 26. Converging and vibrating the structures again in a triple-zeta basis on every atom moved 21 smaller cases' barriers by 1.2 kJ/mol (1.4%) on average, and by at most 4. The forces leave out the grid's response. Adding it, on a finer grid, moved 34 structures' free energies by 0.3 kJ/mol on average (0.4% of a typical barrier), and by at most 3.", "separate_reactants": {"about": "The zero of every level is the cluster alone at 1 mol/L, and the etchant together with its waters at 1 mol/L, each in the continuum.", "cluster": {"centre": "Si3", "centre's_charge": 1.93, "centre's_neighbours": [{"atoms": "Si3–N2", "group": "NH(B), which leaves", "length_ang": 1.727, "bond_order": 0.69, "charge": -0.98, "hydrogen_bonds_accepted": 0}, {"atoms": "Si3–O4", "group": "OH", "length_ang": 1.638, "bond_order": 0.76, "charge": -0.91, "hydrogen_bonds_accepted": 0, "angle_from_the_leaving_atom": 103}, {"atoms": "Si3–O5", "group": "OH", "length_ang": 1.637, "bond_order": 0.75, "charge": -0.91, "hydrogen_bonds_accepted": 0, "angle_from_the_leaving_atom": 113}, {"atoms": "Si3–O6", "group": "OH", "length_ang": 1.637, "bond_order": 0.75, "charge": -0.91, "hydrogen_bonds_accepted": 0, "angle_from_the_leaving_atom": 114}], "highest_filled_eV": -10.914, "lowest_empty_eV": 0.656}, "etchant_with_its_waters": {"molecules": "OH⁻ + 3 H₂O", "highest_filled_eV": -9.85}}, "mechanism": "associative: the centre takes a new group, and the bond breaks afterwards", "lowest_path_found": [{"point": "the reactants' complex", "molecules": "BSiH₅NO₃⁻ + 4 H₂O", "free_energy_at_25_C_kJ_per_mol": {"ωB97M-V": -13.4, "PBE0-D3(BJ)": -15.9, "r²SCAN-D4": -19.4, "LC-ωPBE-D3(BJ)": -8.1, "CCSD(T)": -13.7, "ωB97M-V in C-PCM": -17.0}, "energy_without_thermal_terms_by_ωB97M-V_kJ_per_mol": -88.1, "centre": "Si3", "centre's_charge": 1.85, "centre's_neighbours": [{"atoms": "Si3–N2", "group": "NH(B), which leaves", "length_ang": 1.763, "bond_order": 0.62, "charge": -0.96, "hydrogen_bonds_accepted": 0}, {"atoms": "Si3–O4", "group": "OH", "length_ang": 1.655, "bond_order": 0.73, "charge": -0.95, "hydrogen_bonds_accepted": 0, "angle_from_the_leaving_atom": 107}, {"atoms": "Si3–O5", "group": "O", "length_ang": 1.59, "bond_order": 0.94, "charge": -1.09, "hydrogen_bonds_accepted": 2, "angle_from_the_leaving_atom": 110}, {"atoms": "Si3–O6", "group": "OH", "length_ang": 1.655, "bond_order": 0.73, "charge": -0.95, "hydrogen_bonds_accepted": 0, "angle_from_the_leaving_atom": 107}]}, {"point": "saddle 1", "what": "Between the two ends of its descents, Si3–O9 forms.", "unstable_mode_per_cm": "218i", "that_mode_mostly_changes": ["Si3–O9"], "free_energy_at_25_C_kJ_per_mol": {"ωB97M-V": 42.5, "PBE0-D3(BJ)": 47.9, "r²SCAN-D4": 39.8, "LC-ωPBE-D3(BJ)": 51.7, "CCSD(T)": 45.6, "ωB97M-V in C-PCM": 36.2}, "energy_without_thermal_terms_by_ωB97M-V_kJ_per_mol": -35.9, "centre": "Si3", "centre's_charge": 1.85, "centre's_neighbours": [{"atoms": "Si3–N2", "group": "NH(B), which leaves", "length_ang": 1.775, "bond_order": 0.63, "charge": -0.95, "hydrogen_bonds_accepted": 0}, {"atoms": "Si3–O4", "group": "OH", "length_ang": 1.658, "bond_order": 0.71, "charge": -0.9, "hydrogen_bonds_accepted": 1, "angle_from_the_leaving_atom": 100}, {"atoms": "Si3–O5", "group": "OH", "length_ang": 1.661, "bond_order": 0.73, "charge": -0.91, "hydrogen_bonds_accepted": 0, "angle_from_the_leaving_atom": 99}, {"atoms": "Si3–O6", "group": "OH", "length_ang": 1.661, "bond_order": 0.73, "charge": -0.92, "hydrogen_bonds_accepted": 0, "angle_from_the_leaving_atom": 95}, {"atoms": "Si3–O9", "group": "OH", "length_ang": 2.316, "bond_order": 0.24, "charge": -0.9, "hydrogen_bonds_accepted": 2, "angle_from_the_leaving_atom": 176}]}, {"point": "intermediate 1", "what": "an adduct", "molecules": "BSiH₇NO₄⁻ + 3 H₂O", "free_energy_at_25_C_kJ_per_mol": {"ωB97M-V": 13.7, "PBE0-D3(BJ)": 18.4, "r²SCAN-D4": 12.9, "LC-ωPBE-D3(BJ)": 22.0, "CCSD(T)": 11.9, "ωB97M-V in C-PCM": 9.8}, "energy_without_thermal_terms_by_ωB97M-V_kJ_per_mol": -72.8, "centre": "Si3", "centre's_charge": 1.83, "centre's_neighbours": [{"atoms": "Si3–N2", "group": "NH(B), which leaves", "length_ang": 1.866, "bond_order": 0.55, "charge": -0.91, "hydrogen_bonds_accepted": 0}, {"atoms": "Si3–O4", "group": "OH", "length_ang": 1.697, "bond_order": 0.68, "charge": -0.93, "hydrogen_bonds_accepted": 0, "angle_from_the_leaving_atom": 92}, {"atoms": "Si3–O5", "group": "OH", "length_ang": 1.7, "bond_order": 0.65, "charge": -0.89, "hydrogen_bonds_accepted": 1, "angle_from_the_leaving_atom": 93}, {"atoms": "Si3–O6", "group": "OH", "length_ang": 1.705, "bond_order": 0.65, "charge": -0.9, "hydrogen_bonds_accepted": 1, "angle_from_the_leaving_atom": 88}, {"atoms": "Si3–O9", "group": "OH", "length_ang": 1.778, "bond_order": 0.55, "charge": -0.9, "hydrogen_bonds_accepted": 1, "angle_from_the_leaving_atom": 176}]}, {"point": "saddle 2", "what": "Between the two ends of its descents, Si3–N2 breaks and H17 moves from O7 to N2.", "unstable_mode_per_cm": "167i", "that_mode_mostly_changes": ["N2–Si3"], "free_energy_at_25_C_kJ_per_mol": {"ωB97M-V": 55.4, "PBE0-D3(BJ)": 58.9, "r²SCAN-D4": 53.9, "LC-ωPBE-D3(BJ)": 71.4, "CCSD(T)": 55.0, "ωB97M-V in C-PCM": 46.7}, "energy_without_thermal_terms_by_ωB97M-V_kJ_per_mol": -22.4, "centre": "Si3", "centre's_charge": 1.9, "centre's_neighbours": [{"atoms": "Si3–N2", "group": "NH(B), which leaves", "length_ang": 2.58, "bond_order": 0.17, "charge": -0.95, "hydrogen_bonds_accepted": 0}, {"atoms": "Si3–O4", "group": "OH", "length_ang": 1.651, "bond_order": 0.73, "charge": -0.92, "hydrogen_bonds_accepted": 0, "angle_from_the_leaving_atom": 79}, {"atoms": "Si3–O5", "group": "OH", "length_ang": 1.659, "bond_order": 0.7, "charge": -0.88, "hydrogen_bonds_accepted": 1, "angle_from_the_leaving_atom": 80}, {"atoms": "Si3–O6", "group": "OH", "length_ang": 1.65, "bond_order": 0.73, "charge": -0.95, "hydrogen_bonds_accepted": 0, "angle_from_the_leaving_atom": 177}, {"atoms": "Si3–O7", "group": "OH", "length_ang": 1.666, "bond_order": 0.69, "charge": -0.89, "hydrogen_bonds_accepted": 1, "angle_from_the_leaving_atom": 77}], "other_changing_bonds": [{"atoms": "N2–H17", "length_ang": 2.088, "bond_order": 0.04}]}, {"point": "the products' complex", "molecules": "SiH₃O₄⁻ + BH₄N + 3 H₂O", "free_energy_at_25_C_kJ_per_mol": {"ωB97M-V": -56.8, "PBE0-D3(BJ)": -54.8, "r²SCAN-D4": -61.3, "LC-ωPBE-D3(BJ)": -51.0, "CCSD(T)": -56.4, "ωB97M-V in C-PCM": -55.9}, "energy_without_thermal_terms_by_ωB97M-V_kJ_per_mol": -122.8, "centre": "Si3", "centre's_charge": 1.88, "centre's_neighbours": [{"atoms": "Si3–N2", "group": "NH₂(B), which leaves", "length_ang": 3.796, "bond_order": 0, "charge": -0.77, "hydrogen_bonds_accepted": 0}, {"atoms": "Si3–O4", "group": "O", "length_ang": 1.588, "bond_order": 0.94, "charge": -1.07, "hydrogen_bonds_accepted": 3}, {"atoms": "Si3–O5", "group": "OH", "length_ang": 1.665, "bond_order": 0.69, "charge": -0.93, "hydrogen_bonds_accepted": 0}, {"atoms": "Si3–O6", "group": "OH", "length_ang": 1.655, "bond_order": 0.72, "charge": -0.96, "hydrogen_bonds_accepted": 0}, {"atoms": "Si3–O7", "group": "OH", "length_ang": 1.659, "bond_order": 0.7, "charge": -0.93, "hydrogen_bonds_accepted": 0}]}], "barrier": {"at_25_C_kJ_per_mol": {"ωB97M-V": 68.8, "PBE0-D3(BJ)": 74.8, "r²SCAN-D4": 73.3, "LC-ωPBE-D3(BJ)": 79.5, "CCSD(T)": 68.7, "ωB97M-V in C-PCM": 63.7}, "range_over_the_methods_kJ_per_mol": 15.8, "that_range_as_percent_of_ωB97M-V's_barrier": 23, "by_ωB97M-V_it_runs": "from the reactants' complex to saddle 2", "its_parts_by_ωB97M-V_kJ_per_mol": {"energy_in_a_vacuum": 28.1, "the_continuum": 37.6, "zero_point_energy": 0.0, "thermal_enthalpy": -2.6, "minus_T_times_entropy": 5.7}, "the_same_rise_by_the_structures'_B3LYP-D4_kJ_per_mol": 90.0}, "rates": [{"celsius": 25, "barrier_by_ωB97M-V_kJ_per_mol": 68.8, "log10_of_the_rate_per_second_with_1_mol_per_L_of_etchant": {"ωB97M-V": 0.7, "PBE0-D3(BJ)": -0.3, "r²SCAN-D4": -0.1, "LC-ωPBE-D3(BJ)": -1.1, "CCSD(T)": 0.8, "ωB97M-V in C-PCM": 1.6}, "log10_of_the_dilute_rate_constant_from_the_separate_reactants_by_ωB97M-V_L_per_mol_s": 3.1}, {"celsius": 80, "barrier_by_ωB97M-V_kJ_per_mol": 69.5, "log10_of_the_rate_per_second_with_1_mol_per_L_of_etchant": {"ωB97M-V": 2.6, "PBE0-D3(BJ)": 1.7, "r²SCAN-D4": 1.9, "LC-ωPBE-D3(BJ)": 0.6, "CCSD(T)": 2.6, "ωB97M-V in C-PCM": 3.3}}], "net_reaction": {"about": "That bond's reaction with the neutral reagent, between separate molecules in the continuum with no explicit water, each at 1 mol/L but for water, which is pure. Against eight measured equilibria, ωB97M-V's net reactions are 28 kJ/mol (109%) too favourable for the four in which HF replaces a borate's OH, and 6 (47%) off on average for the rest.", "smiles": "BN[Si](O)(O)O + O >> BN + O[Si](O)(O)O", "free_energy_at_25_C_kJ_per_mol": {"ωB97M-V": -57.4, "PBE0-D3(BJ)": -55.7, "r²SCAN-D4": -60.5, "LC-ωPBE-D3(BJ)": -55.7, "CCSD(T)": -55.9, "ωB97M-V in C-PCM": -61.4}, "energy_without_thermal_terms_by_ωB97M-V_kJ_per_mol": -45.7}, "starts_in_the_search": 8332, "series": ["Si(OH)₃ bound to N, in which what changes is the group that leaves", "Si(OH)₃–NHBH₂ with each etchant"], "structures_ang": {"the separate cluster": ["B -0.529 1.111 1.648", "N 0.400 0.400 0.871", "Si 0.089 -0.394 -0.631", "O 1.532 -1.084 -0.985", "O -1.148 -1.463 -0.547", "O -0.454 0.610 -1.805", "H -0.183 1.625 2.686", "H -1.674 1.200 1.268", "H 1.357 0.346 1.222", "H 1.635 -1.573 -1.815", "H -1.106 -2.162 0.122", "H 0.081 1.384 -2.036"], "the reactants' complex": ["B -1.571 -0.841 -1.143", "N -0.270 -1.272 -0.872", "Si 1.003 -0.528 0.095", "O 2.346 -0.414 -0.866", "O 0.495 0.849 0.705", "O 1.492 -1.649 1.210", "O 0.113 2.729 -1.062", "O -1.334 0.624 2.545", "O 1.950 1.590 -2.730", "O -0.425 -1.868 3.187", "H -1.981 0.200 -0.685", "H -2.297 -1.515 -1.843", "H -0.006 -2.162 -1.298", "H 2.275 0.261 -1.583", "H -0.796 2.640 -1.384", "H 0.843 -1.811 1.937", "H 0.215 2.010 -0.351", "H -0.651 0.750 1.804", "H -2.193 0.612 2.099", "H 1.241 2.062 -2.219", "H 1.508 1.257 -3.526", "H -0.858 -0.992 3.009", "H -1.098 -2.531 2.970"], "saddle 1": ["B -3.394 0.857 -1.023", "N -2.217 1.415 -0.531", "Si -0.573 0.747 -0.555", "O -0.843 -0.709 0.191", "O -0.339 0.671 -2.198", "O 0.107 1.978 0.329", "O -0.007 -0.610 2.924", "O 2.557 -0.113 1.938", "O 1.626 0.020 -0.505", "O 1.197 -2.509 -0.524", "H -4.442 1.463 -0.943", "H -3.379 -0.242 -1.537", "H -2.299 2.343 -0.117", "H -0.205 -1.430 -0.007", "H 0.508 0.264 -2.436", "H 1.053 1.818 0.466", "H -0.448 -0.653 2.052", "H 3.134 -0.889 1.985", "H 0.934 -0.451 2.679", "H 2.231 0.480 -1.105", "H 2.248 -0.067 0.972", "H 1.519 -1.551 -0.634", "H 1.031 -2.833 -1.421"], "intermediate 1": ["B -0.477 -1.333 -2.768", "N -0.219 -1.663 -1.449", "Si -0.646 -0.883 0.191", "O -1.847 -2.038 0.510", "O -1.127 0.574 -0.542", "O 0.968 -1.160 0.665", "O 0.646 1.815 2.691", "O 0.668 2.634 0.021", "O -0.927 -0.163 1.793", "O 2.649 0.700 -0.621", "H -1.086 -0.315 -3.052", "H -0.104 -2.039 -3.684", "H 0.307 -2.530 -1.331", "H -2.011 -2.617 -0.248", "H -1.147 0.517 -1.512", "H 1.128 -0.933 1.593", "H 0.131 2.345 3.317", "H -0.021 1.976 -0.230", "H 0.727 2.515 0.996", "H 0.034 1.080 2.402", "H -1.849 0.089 1.936", "H 2.061 1.471 -0.462", "H 2.143 -0.039 -0.218"], "saddle 2": ["B -3.234 -0.752 0.553", "N -2.573 0.454 0.614", "Si -0.034 0.753 0.970", "O -0.645 1.610 2.242", "O -0.138 -0.900 1.071", "O 1.573 1.036 1.213", "O -0.281 1.355 -0.563", "O 1.552 1.033 -2.581", "O 1.796 -2.485 -0.085", "O 3.200 -0.156 -0.673", "H -2.598 -1.808 0.653", "H -4.444 -0.891 0.404", "H -3.197 1.262 0.523", "H -1.611 1.499 2.257", "H -1.037 -1.258 0.928", "H 2.203 0.636 0.566", "H -1.213 1.178 -0.797", "H 0.861 1.208 -1.898", "H 1.850 1.910 -2.867", "H 1.060 -1.970 0.325", "H 1.402 -2.913 -0.859", "H 2.721 0.241 -1.437", "H 2.788 -1.043 -0.558"], "the products' complex": ["B 0.032 2.730 0.269", "N -0.324 1.966 -0.830", "Si -0.764 -1.345 0.974", "O -0.418 -0.983 -0.533", "O -1.792 -0.257 1.704", "O 0.589 -1.527 1.909", "O -1.660 -2.725 1.187", "O -2.295 -0.731 -2.371", "O 2.664 0.115 1.121", "O 2.011 -0.664 -1.405", "H 0.087 3.937 0.184", "H 0.287 2.175 1.317", "H -0.549 2.372 -1.735", "H -0.383 0.941 -0.805", "H -1.488 0.662 1.727", "H 1.354 -0.945 1.679", "H -1.315 -3.531 0.776", "H -1.597 -0.824 -1.655", "H -2.742 0.104 -2.170", "H 2.538 -0.113 0.164", "H 2.320 1.018 1.205", "H 2.381 -1.533 -1.617", "H 1.063 -0.842 -1.093"]}, "run_times": ["search by a learned potential (OrbMol-v2) plus a model of solvation, 3 runs (11 to 23 atoms): 90 to 1,008 s each on 16 vCPUs (AMD EPYC).", "convergence of saddles, with the descents to their ends, by B3LYP-D4 in C-PCM water, in PySCF, 2 runs (23 atoms): 582 to 602 s each on 8 vCPUs (AMD EPYC, Intel Xeon).", "relaxation of the lowest candidates by B3LYP-D4 in C-PCM water, in PySCF, 3 runs (23 atoms): 307 to 527 s each on 8 vCPUs (AMD EPYC).", "vibrations by B3LYP-D4 in C-PCM water, in PySCF, 5 runs (23 atoms): 342 to 432 s each on 16 vCPUs (AMD EPYC).", "relaxation of the lowest candidates by B3LYP-D4 in C-PCM water, in PySCF, 5 runs (3 to 12 atoms): 17 to 150 s each on 4 vCPUs (AMD EPYC).", "vibrations by B3LYP-D4 in C-PCM water, in PySCF, 5 runs (3 to 12 atoms): 7 to 208 s each on 4 vCPUs (AMD EPYC).", "search by a learned potential (OrbMol-v2) plus a model of solvation, 3 runs (3 to 9 atoms): 10 to 208 s each on 4 vCPUs (AMD EPYC, Intel Xeon).", "def2-TZVPD single points in PySCF, in four functionals in SMD water, and in ωB97M-V also in C-PCM and a vacuum, 10 runs (3 to 23 atoms): 18 to 722 s each on 4 vCPUs (AMD EPYC, Intel Xeon)."]}